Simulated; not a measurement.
{"formula": "Rh2IrO6", "space_group": "Pnnm", "property": "relaxed structure and formation energy", "method": {"name": "r²SCAN", "program": "our DFT code", "known_error": "On oxides and halides in our tests, it missed measured formation enthalpies by 0.07 eV per atom and volumes by 1% on average. Its competing phases and elements may have used any of our builds. Put on one zero, their energies agreed within 0.13 meV per atom in nine of ten, but about one magnetic run in fifty ended in another state."}, "notes": ["A learned potential took the relaxation's first steps, and DFT finished it. No distortion of lower symmetry was looked for, except any that an order of spins or orbitals brings, so the crystal may be unstable against one.", "The values with spin–orbit coupling rest on a further run, with no atom moved. All the others leave it out. In our tests on six compounds, our DFT code and VASP differed by 0.01 eV per atom on average in the coupling's effect on the formation energy.", "The hull is built from a list of measured and predicted phases of these elements, in the same method. Most of those were relaxed by a learned potential and then loosely by DFT, which in a few left the potential's cell as it was.", "In our tests the cohesive energies of 22 transition metals missed by 0.4 eV per atom on average, and a compound carries its elements' errors in proportion.", "The states at the Fermi level are averaged over about 0.1 eV.", "A label such as O1 counts that element's sites, in the structure's order.", "The formation energy is relative to fcc Rh, fcc Ir and O₂ molecules."], "values": {"formation_energy_eV_per_atom": -0.881, "energy_above_hull_meV_per_atom": 98, "cohesive_energy_eV_per_atom": 4.78, "band_gap_eV": 0.0, "states_at_fermi_level_per_eV_per_atom": 0.5, "unenhanced_sommerfeld_coefficient_mJ_per_K2_per_mol_of_atoms": 1.17, "density_g_per_cm3": 8.43, "volume_Å3_per_atom": 10.82, "magnetic_order": "none", "list_of_orders": [{"order": "parallel spins", "energy_meV_per_magnetic_atom": -0.9}, {"order": "no moments", "energy_meV_per_magnetic_atom": 0}], "formation_energy_with_spin_orbit_eV_per_atom": -0.896, "band_gap_with_spin_orbit_eV": 0.0, "states_at_fermi_level_with_spin_orbit_per_eV_per_atom": 0.51, "dimensions_of_bonding": 3, "is_polar": false, "nearest_neighbours_Å": {"Ir–O": 1.93, "Rh–O": 1.98}, "neighbours": {"Rh": "6 O (2 at 1.98, 2 at 2.00 and 2 at 2.02 Å) [RhO₆ octahedron, angles 78 to 99°]", "Ir": "6 O (4 at 1.93 and 2 at 2.00 Å) [IrO₆ octahedron, angles 80 to 100°]", "O1": "2 Rh at 2.00 Å and 1 Ir at 2.00 Å", "O2": "1 Ir at 1.93 Å and 2 Rh at 1.98 and 2.02 Å"}, "shortest_distances_of_other_pairs_Å": {"Rh–Ir": 3.07, "Rh–Rh": 3.1}, "lowest_mixture_of_other_formulas": [{"formula": "RhIrO4", "space_group": "Cmmm", "share_of_atoms": 0.667, "formation_energy_eV_per_atom": -0.981, "structure_is_from": "OQMD"}, {"formula": "RhO2", "space_group": "P4_2/mnm", "share_of_atoms": 0.333, "formation_energy_eV_per_atom": -0.956, "structure_is_from": "the Materials Project"}], "energy_above_that_mixture_meV_per_atom": 92}, "structure": {"cell": {"a": 4.306, "b": 5.299, "c": 8.533}, "sites": [["Rh", "4e", 0, 0, 0.1814], ["Ir", "2c", 0, 0.5, 0], ["O", "4g", 0.2122, 0.1636, 0], ["O", "8h", 0.234, 0.6713, 0.1616]], "relaxed_in": "r²SCAN", "before_relaxation": {"source": "a calculated one from the Alexandria database", "space_group": "Pnnm", "cell": {"a": 4.411, "b": 5.358, "c": 8.643}, "sites": [["Rh", "4e", 0, 0, 0.1824], ["Ir", "2c", 0, 0.5, 0], ["O", "4g", 0.2095, 0.1642, 0], ["O", "8h", 0.2328, 0.671, 0.1612]]}}, "notes_on_the_results": {"notes": ["Through its 6 O, Rh shares edges with 1 Rh and 2 Ir, and corners with 4 Rh (Rh–O–Rh 129°) and 2 Ir. Through its 6 O, Ir shares edges with 4 Rh, and corners with 4 Rh.", "The crystal lies 98 meV per atom above another structure of this formula, one built by analogy with a form of Rh₂OsO₆, in space group P4_2/mnm. That structure has a formation energy of −0.979 eV per atom and 10.5 Å³ per atom, and is listed with 18 atoms in its primitive cell. On its own mesh of k-points, that structure's gap is zero in r²SCAN (a full calculation may find another magnetic order, and a gap that differs by about 1 eV).", "This is the lowest state found from seven collinear starts. The list's distances and energies, per Rh, are from rougher runs with fewer k-points, on the structure relaxed from parallel spins. With the two compared states relaxed and with the full k-points, the lowest of them loses its moments."]}, "run_times": {"relaxation_and_ground_state": ["The learned potential PET-MAD, first guess at the structure, which DFT may not use (18 atoms): 12 s on 4 vCPUs (Intel Xeon).", "Our DFT code, r²SCAN single point, 10 runs (18 atoms): from 12 s (108 k-points, light settings) to 87 s (108 k-points, spin-polarised, light settings) on 4 vCPUs (Intel Xeon), summing to 6.1 min.", "Our DFT code, r²SCAN single point, 11 runs: from 6 s (18 atoms, 108 k-points, spin-polarised, light settings) to 33 s (36 atoms, 60 k-points, spin-polarised, light settings) on 16 vCPUs, summing to 3.5 min.", "Our DFT code, r²SCAN relaxation (18 atoms, 180 k-points, 6 steps): 12 s on 16 vCPUs (Intel Xeon).", "Our DFT code, r²SCAN single point with band energies (18 atoms, 240 k-points, bands at 215 k-points): 11 s on 16 vCPUs (AMD EPYC).", "Our DFT code, r²SCAN single point with density of states (18 atoms, 108 k-points, 864-point k-mesh for the density of states): 15 s on 16 vCPUs (Intel Xeon).", "Our DFT code, r²SCAN+SOC single point with density of states (18 atoms, 108 k-points, 864-point k-mesh for the density of states): 26 s on 16 vCPUs (AMD EPYC).", "Together these used 99 vCPU-minutes."]}}